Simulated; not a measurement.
{"formula": "HfPdPtAl", "space_group": "F-43m", "property": "plasma frequency and Fermi velocity", "method": {"name": "r²SCAN", "program": "The DFT code and BoltzTraP2 26.3.1", "known_error": "In our tests on 28 metals, its plasma frequencies missed the measured ones by 13% in the median and were mostly too high, most of all in the magnets Fe and FeSn, at 1.7 and 2.6 times the measured."}, "notes": ["BoltzTraP2 interpolated the bands from 120 irreducible k-points. The sums over the Fermi surface are at 300 K, without spin–orbit coupling. The plasma frequency is Drude's, unscreened. All electrons are taken to have one mean free path λ, which isn't calculated. Correlations that make electrons heavier are left out."], "structure": {"cell": {"a": 6.397}, "sites": [["Hf", "4a", 0, 0, 0], ["Pd", "4c", 0.25, 0.25, 0.25], ["Pt", "4d", 0.75, 0.75, 0.75], ["Al", "4b", 0.5, 0.5, 0.5]], "relaxed_in": "r²SCAN", "starting_structure": "a calculated one from the Open Quantum Materials Database"}, "values": {"plasma_frequency_eV": 5.1, "rms_fermi_velocity_1e5_m_per_s": 5.75, "resistivity_times_mean_free_path_1e-16_ohm_m2": 11.3}, "ground_state": {"method": "r²SCAN", "program": "dft", "energy_above_hull_meV_per_atom": 81, "magnetic_order": "none"}, "notes_on_the_results": {"notes": ["On their own k-mesh, these sums have 0.49 states per eV and atom at the Fermi level."]}, "run_times": {"this_property": ["r²SCAN single point with band energies, 3 runs (4 atoms, 9×9×9 k-mesh): from 8 s (bands at 47 k-points) to 14 s (bands at 320 k-points) on 4 vCPUs (AMD EPYC), summing to 33 s.", "BoltzTraP2, band interpolation and Boltzmann transport, 2 runs (4 atoms, 3 bands): 9 s (47 irreducible k-points) and 9 s (120 irreducible k-points) on 4 vCPUs (AMD EPYC).", "Together these used 3.4 vCPU-minutes."]}}